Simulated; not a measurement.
{"formula": "V3Co5", "space_group": "Cmmm", "property": "electric field gradients and quadrupole couplings", "method": {"name": "r²SCAN", "program": "dft", "known_error": "In our tests on 74 crystals, none a known magnet or with a U, 83 quadrupole couplings lay typically 10% from the measured ones, but small ones can be far off, and in four salts with nearly degenerate d orbitals Fe's Mössbauer splittings were mostly 1.6 to 3 times too large."}, "notes": ["The gradients are for atoms at rest. Vzz is the tensor's principal value of largest size. A coupling is the size of eQVzz/h, for the isotope's tabulated quadrupole moment Q (Stone, IAEA, INDC(NDS)-0833, 2021). A site's number counts its element's sites in the structure's order.", "The gradients are those of the magnetic state, whose order, uneven filling of the orbitals or slight distortion can give a site a gradient or an asymmetry that the structure's symmetry forbids. Where it makes a site's atoms differ, the largest is given. An NQR line leaves out the hyperfine field of that order, which would split it.", "The remaining notes are on the crystal's structure and ground state.", "r²SCAN puts the magnetic metals Cr, Fe and Co too low in energy beside many of their compounds, so one that has been made can seem unstable, most of all where that element is among its competing phases.", "r²SCAN can give a metal moments that are too large, or that the real one lacks, and can choose the wrong order."], "caution": "Some of these results are doubtful; see the notes after them.", "values": {"sites": {"V1": {"Vzz_1e21_V_per_m2": -4.47, "asymmetry": 0.15, "Vzz_axis": "along c", "isotope": "51V", "quadrupole_coupling_size_MHz": 5.62, "highest_NQR_line_MHz": 1.2}, "V2": {"Vzz_1e21_V_per_m2": -1.21, "asymmetry": 0.91, "Vzz_axis": "along b", "isotope": "51V", "quadrupole_coupling_size_MHz": 1.52, "highest_NQR_line_MHz": 0.296}, "Co1": {"Vzz_1e21_V_per_m2": -1.58, "asymmetry": 0.13, "isotope": "59Co", "quadrupole_coupling_size_MHz": 16.0, "highest_NQR_line_MHz": 3.43}, "Co2": {"Vzz_1e21_V_per_m2": 2.57, "asymmetry": 0.08, "isotope": "59Co", "quadrupole_coupling_size_MHz": 26.1, "highest_NQR_line_MHz": 5.6}, "Co3": {"Vzz_1e21_V_per_m2": -3.18, "asymmetry": 0.61, "isotope": "59Co", "quadrupole_coupling_size_MHz": 32.3, "highest_NQR_line_MHz": 6.64}}}, "structure": {"cell": {"a": 6.183, "b": 7.501, "c": 3.955}, "sites": [["V", "2a", 0, 0, 0], ["V", "4j", 0, 0.2885, 0.5], ["Co", "2b", 0.5, 0, 0], ["Co", "4e", 0.25, 0.25, 0], ["Co", "4h", 0.2091, 0, 0.5]], "relaxed_in": "r²SCAN", "starting_structure": "a calculated one from the Alexandria database"}, "ground_state": {"method": "r²SCAN", "program": "dft", "energy_above_hull_meV_per_atom": 70, "magnetic_order": "ferromagnetic"}, "notes_on_the_results": {"notes": ["By Löwdin's projections, V1's d orbitals hold 4.03 electrons, and dxy + dx²−y² − (dxz + dyz)/2 − dz² is −0.12, with z along the axis of Vzz; V2's d orbitals hold 3.99 electrons, and dxy + dx²−y² − (dxz + dyz)/2 − dz² is −0.05, with z along the axis of Vzz. These counts move charge from anions to cations, so they compare only between sites with like neighbours, and to about 0.03 electron. A positive imbalance makes Vzz more positive, but uneven p orbitals, which aren't counted, often outweigh it.", "At Co1, Co2 and Co3, a coarser mesh of k-points may change the gradient by up to a quarter, or by 0.04 × 10²¹ V/m² where it is small.", "Where the asymmetry is near 1, Vzz's sign and axis say little.", "The remaining notes are on the crystal's structure and ground state.", "Learned potentials relaxed some other structures of this formula and put them higher, and DFT didn't calculate them, so one may still be lower."]}, "run_times": {"this_property": ["r²SCAN single point with electric field gradients, 2 runs (8 atoms, spin-polarised): 2.1 min (1,936 k-points) and 4.1 min (4,312 k-points) on 16 vCPUs (AMD EPYC).", "r²SCAN single point (8 atoms, 1,000 k-points, spin-polarised): 60 s on 16 vCPUs (AMD EPYC).", "Together these used 1.9 vCPU-hours."]}}